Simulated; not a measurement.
{"formula": "Sr2Au4GaSi3", "space_group": "P-4m2", "property": "surface energy and work function", "of": {"face": "(0 0 1)", "terminations": ["half a plane of Au, with Sr at 1.25 Å beneath it as cut", "half a plane of Au, with GaSi at 1.38 Å beneath it as cut"]}, "method": {"name": "r²SCAN on a slab", "program": "dft", "known_error": "In our r²SCAN tests, work functions were 0.2 eV too low on average and up to 0.7 (37 faces of 16 crystals), and five elements' mean surface energies within 21% of measurement; compounds' are untested."}, "notes": ["The surface stress is rough: in our test on one face of a metal, it went from 0.8 to 1.9 N/m with the mesh and the thickness.", "The cut leaves half of one plane on each side, and a face that ends in a whole plane can have very different values.", "The cut breaks 10.3 Sr–Au (3.36 Å), 10.3 Sr–Ga (3.43 Å), 10.3 Sr–Si (3.43 Å), 7.7 Au–Si (2.49 to 2.60 Å) and 5.2 Au–Ga (2.60 Å) bonds per nm², for the two new faces together.", "The slab's two sides differ, so its energy and stress are their means, and any pair of numbers is in the order of the terminations.", "The slab is bare and stoichiometric. A learned potential (PET-OMat) chose its cut and starting positions, from which r²SCAN relaxed it, with its middle held. A reconstruction may have been missed, and no other thickness was tried.", "The values leave out spin–orbit coupling."], "structure": {"cell": {"a": 4.402, "c": 10.432}, "sites": [["Sr", "2g", 0, 0.5, 0.2477], ["Au", "1a", 0, 0, 0], ["Au", "1b", 0.5, 0.5, 0], ["Au", "2g", 0, 0.5, 0.6322], ["Ga", "1c", 0.5, 0.5, 0.5], ["Si", "1d", 0, 0, 0.5], ["Si", "2g", 0, 0.5, 0.8707]], "relaxed_in": "r²SCAN", "starting_structure": "a calculated one from the Alexandria database", "slab": {"atoms": 20, "thickness_A": 10.4, "surface_cell": {"a": 6.22, "b": 6.22, "gamma": 90.0}}}, "values": {"mean_surface_energy_J_per_m2": 1.04, "work_function_eV": [3.41, 4.67], "mean_tensile_surface_stress_averaged_over_directions_N_per_m": 1.4, "outer_atoms_move_out_from_slab_middle_A": [{"Au": -0.21}, {"Au": -0.8}]}, "ground_state": {"method": "r²SCAN", "program": "dft", "energy_above_hull_meV_per_atom": 13, "magnetic_order": "none"}, "notes_on_the_results": {"notes": ["Another cut of this face gives 1.17 J/m², as the mean of its two sides."]}, "run_times": {"this_property": ["The learned potential PET-OMat, first guess at the structure, which DFT may not use (10 atoms): 10 s on 4 vCPUs (AMD EPYC).", "The learned potential PET-OMat, screening and relaxations of candidate slabs, 3 runs (at most 112 atoms): from 32 s (1 face) to 5.3 min (13 faces) on 16 vCPUs, summing to 6.4 min.", "r²SCAN relaxation in a fixed cell, 4 runs (cell with vacuum): from 29 s (10 atoms, 81 k-points, 5 steps) to 2.5 min (40 atoms, 18 k-points, 7 steps) on 16 vCPUs (Intel Xeon), summing to 5.8 min.", "r²SCAN single point, 7 runs: from 12 s (10 atoms, 1,183 k-points) to 2.0 min (30 atoms, 78 k-points, cell with vacuum) on 16 vCPUs, summing to 7.8 min.", "r²SCAN single point (10 atoms, 169 k-points, cell with vacuum): 73 s on 4 vCPUs (Intel Xeon).", "Together these used 5.4 vCPU-hours.", "These runs were for 4 cuts of its faces together."]}}